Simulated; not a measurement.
{"property": "capture of carriers at a defect's level", "host": "diamond", "formula": "C", "space_group": "Fd-3m", "defect": "Mg on a site of C next to O on a site of C", "symbol": "Mg_C–O_C", "level": "(+2/+1)", "series": ["Capture at the levels of Mg_C–O_C in diamond", "Capture at the (+2/+1) level of Mg_C in diamond, alone and with a neighbouring defect", "Capture at the (+2/+1) level of O_C in diamond, alone and with a neighbouring defect"], "method": "Every value is calculated by DFT, and not measured, in our plane-wave PAW DFT code. Each is under its method's name: the screened hybrid HSE06; DD-r²SCAN, which is r²SCAN with a share of 1/ε∞ = 0.173 of unscreened exact exchange; the middle-range hybrid HISS; or plain r²SCAN, whose gap is too narrow. The cell has 216 sites, on r²SCAN's lattice, with a shifted 2×2×2 k-mesh and smooth cutoffs centred on 510 eV (HSE06 and HISS) and 540 eV (DD-r²SCAN and r²SCAN). Each charge's start came from a search of many sites, shapes and spins in r²SCAN and HSE06, on an earlier build. HSE06 relaxed those starts. To find two states that a downhill path joins, one charge's structure is then given the other charge and relaxed. Each method relaxed both states at those spins, and followed each along the line through the minima, with closed shells kept unpolarised. Lower electronic states were searched for at both minima's structures, and not at the other points. The points take a looser SCF tolerance than the default, which moved a test's energy by under 0.2 meV. Where the carrier leaves its orbital on the defect, the difference of the two curves is extended as a straight line. Levels have Kumagai and Oba's correction (Phys. Rev. B 89, 195205), and count from that method's own band edges. Cross-sections follow Alkauskas, Yan and Van de Walle (Phys. Rev. B 90, 075202), on each method's anharmonic curves. All take HSE06's electron–phonon coupling with the bands within 26 meV of the edge, uncorrected for the cell's charge, and a point charge's Sommerfeld factor at HSE06's harmonic mean mass. That analysis is by our own code. There is no spin–orbit coupling, dispersion term, vibrational entropy or narrowing of the gap by vibrations.", "lab_check": {"result": "This kind missed most of the marks that were set before it was compared with measurements. Only its levels passed. The figures are HSE06's, mostly for Si, Ge and GaN, and no gate oxide or silicon nitride was checked.", "levels": "Passed in HSE06 and DD-r²SCAN, and missed in the other two. 55 of 57 were found, and missed by 0.13 eV on average (10% of the gap), and by up to 0.67. DD-r²SCAN's missed by 0.13, HISS's by 0.18 and r²SCAN's by 0.28. Differences within a host missed by 0.14 eV, which is 90% of their mean size, though those over 0.2 eV had the right sign in 93% of pairs. The only three in oxides (Ga₂O₃ and ZnO) were all about 0.4 eV too shallow (34 to 71% of their depth). HSE06's gaps of GaN and AlN are 8% too narrow, and the other hybrids' 5 to 16% too wide. Oxides' gaps may be further off.", "relaxation_energies": "Missed. 20 were too large by 0.17 eV on average (53% of the measured mean), as an offset and not a factor, and the other hybrids' were larger still. In GaN about 0.07 eV of that comes from how the measured ones are defined. Changes within a host were good to 28%, and those over 0.1 eV had the right sign in 96% of pairs. Ten phonon energies were 37% too low, largely as they leave out the ions beyond the cell.", "light": "Missed. All 16 energies were too low, by 0.45 eV on average (17%; DD-r²SCAN's missed by 12% and HISS's by 11%) and by up to 1.3 in ZnO, though changes over 0.2 eV within a host all had the right sign. Ten widths in GaN were within 11% on average, but their order was unreliable.", "cross_sections": "Missed badly. 30 of 44 got a value. The 16 that release under three times their relaxation energy were off by a median factor of 10, and by up to 10⁵. The other 14 were off by a median factor of about 6,000, and by up to 10¹⁰ or more, nearly all too low, as were all 7 at attractive centres.", "barriers": "Missed. The cross-sections' own had a value for only 11, which missed by 0.02 eV on average, or as much as their size. Of the 16 classical barriers on the curves, 8 were under 0.1 eV, and the rest were 0.12 to 2.3 eV. So a high barrier or a small cross-section here doesn't show that the real capture is slow."}, "known_error": "A random sample, of 69 levels of 25 defects, was repeated in HSE06 in a cell about twice as large, at one k-point. In gaps over 2 eV the levels moved by 0.3% of the gap on average, the relaxation energies by 1.5% of their mean and the barriers by 5% of theirs. In narrower gaps those were 1.3%, 7% and 27%, the last mostly in a few cases. Cross-sections typically moved under twofold, but at worst by over 10⁵ (in Ge). By the later, fuller set of those repeats, about one in nine distances between the minima, and one in seven Huang–Rhys factors, moved by 10% or more. Searching 26 crossings in all coordinates changed their barriers by about 20% of their mean, and lowered 5 by over 0.1 eV. In a small cell, VASP's HSE06 repeated 172 sums of the two relaxation energies to 0.3% of their mean in the wider gaps, and to 0.5% in the narrower. In one more it ended in another electronic state, and was 55% higher. A barrier that rests on an extended curve is rough. Searching 61 defects again, with three times the random moves, found a lower state at 7 of their 183 stable charges (4%).", "definitions": "Q is the mass-weighted distance along the straight line from the higher charge's minimum (x = 0) to the lower's (x = 1). A charge's relaxation energy is its energy at the other's structure above its own minimum. Its phonon energy is from the cell's curvature along Q about that minimum, and its Huang–Rhys factor counts the phonons in its relaxation. A barrier on the curves is the least classical energy at which the two states meet, with the carrier at its band's edge. Tunnelling or a crossing off the line can make a real activation energy far lower, and a repulsive centre's field adds to it. Marcus's is (released − λ)²/4λ, for the mean relaxation energy λ, where the two are within twofold. A capture is inverted if it releases more than the final charge's relaxation energy. Light's energies are vertical ones, between the level and that band's edge. They're given where they lie in the gap and both charges keep the carrier on the defect, and don't show that it glows. A width is at half height, for a Gaussian. It takes one vibration along the line for all those in the cell, and so is narrower than they would give wherever soft and stiff ones both take part. A cross-section is for direct capture by many phonons alone, into one final structure, and is the coefficient over √(3kT/m), with the density-of-states mass. It leaves out capture through excited or hydrogen-like states, other vibrations, Auger capture and light, so a real one can be far larger. The carrier is taken to be in its band, though many oxides trap holes by themselves. A host's atom between the sites, with an empty site beside it, has sometimes just swung aside by about 1 Å, with its bonds whole. A small v is a vacancy.", "notes_with_values_in_HSE06_unless_they_name_another_method": ["Some of these results are doubtful; see the notes after them."], "band_gap_eV": {"HSE06": 5.3, "DD-r²SCAN": 5.59, "HISS": 6.02, "r²SCAN": 4.36}, "level_above_valence_band_eV": {"HSE06": 0.42, "DD-r²SCAN": 0.39, "HISS": 0.57, "r²SCAN": -0.06}, "distance_between_the_minima_u½Å": {"HSE06": 2.46, "DD-r²SCAN": 2.54, "HISS": 2.54, "r²SCAN": 2.44}, "longest_move_of_an_atom_Å": {"HSE06": 0.35, "DD-r²SCAN": 0.36, "HISS": 0.36, "r²SCAN": 0.35}, "states": [{"charge": 2, "net_spin_μB": 2, "structure_in_HSE06": "One Mg lies on a 4-fold site of C, with 1 O at 1.77 Å and 11 C at 1.87 to 2.57 Å. One O lies 0.32 Å from a 4-fold site of C, with 3 C at 1.58 Å and 1 Mg at 1.77 Å. Those two atoms are 1.77 Å apart. Only an atom's twelve nearest neighbours are counted, and others may be as near as the last.", "relaxation_is_a_rough_one_from_an_extended_curve_in": "r²SCAN", "relaxation_energy_eV": {"HSE06": 0.8, "DD-r²SCAN": 0.8, "HISS": 0.91, "r²SCAN": 0.96}, "phonon_energy_meV": {"HSE06": 50, "DD-r²SCAN": 48, "HISS": 52, "r²SCAN": 45}, "Huang_Rhys_factor": {"HSE06": 16.0, "DD-r²SCAN": 17.0, "HISS": 18.0, "r²SCAN": 21.0}}, {"charge": 1, "net_spin_μB": 3, "structure_in_HSE06": "One Mg lies 0.39 Å from a 4-fold site of C, with 1 O at 1.71 Å and 10 C at 1.87 to 2.58 Å. One O lies 0.49 Å from a 4-fold site of C, with 2 C at 1.42 Å and 1 Mg at 1.71 Å. Those two atoms are 1.71 Å apart.", "relaxation_energy_eV": {"HSE06": 1.47, "DD-r²SCAN": 1.55, "HISS": 1.91, "r²SCAN": 1.24}, "phonon_energy_meV": {"HSE06": 56, "DD-r²SCAN": 55, "HISS": 58, "r²SCAN": 54}, "Huang_Rhys_factor": {"HSE06": 26.0, "DD-r²SCAN": 28.0, "HISS": 33.0, "r²SCAN": 23.0}}], "electron_capture": {"reaction": "Mg_C–O_C(+2) + e⁻ → Mg_C–O_C(+1)", "centre": "attractive", "energy_released_eV": {"HSE06": 4.88, "DD-r²SCAN": 5.2, "HISS": 5.45, "r²SCAN": 4.42}, "barrier_on_the_curves_eV": {"HSE06": "not found, as the level stops moving", "DD-r²SCAN": "not found, as the level stops moving", "HISS": "not found, as the level stops moving", "r²SCAN": "not found, as the level stops moving"}, "Marcus's_barrier_eV": {"HSE06": "over 2.5", "DD-r²SCAN": "over 2.5", "r²SCAN": "over 2.5"}, "emitted_light_eV": {"HSE06": 3.41, "DD-r²SCAN": 3.66, "HISS": 3.54, "r²SCAN": 3.18}, "no_cross_section": "The curves give none."}, "hole_capture": {"reaction": "Mg_C–O_C(+1) + h⁺ → Mg_C–O_C(+2)", "centre": "repulsive", "energy_released_eV": {"HSE06": 0.42, "DD-r²SCAN": 0.39, "HISS": 0.57, "r²SCAN": -0.06}, "barrier_rests_on_an_extended_curve_in": "r²SCAN", "barrier_on_the_curves_eV": {"HISS": 0.08}, "Marcus's_barrier_eV": {"HSE06": 0.11, "DD-r²SCAN": 0.13, "r²SCAN": 0.3}, "absorbed_light_that_frees_the_carrier_eV": {"HSE06": 1.89, "DD-r²SCAN": 1.93, "HISS": 2.48, "r²SCAN": 1.18}, "no_cross_section": "No usable electron–phonon coupling was obtained."}, "agreement_between_methods": {"the_level_lies": {"in the gap's lower half": "HSE06, DD-r²SCAN and HISS", "outside the gap": "r²SCAN"}, "the_electron's_capture_is": {"inverted": "HSE06, DD-r²SCAN, HISS and r²SCAN"}, "the_hole's_capture_is": {"not inverted": "HSE06, DD-r²SCAN, HISS and r²SCAN"}, "range_of_λ_among_the_hybrids_as_percent_of_its_mean": 22}, "atoms_in_HSE06": {"orbital_that_takes_the_carrier": "By Löwdin's projections at x = 0.5 and one k-point, which can make like atoms differ, it has 55% on C3 (mostly p) and 14% on O1 (mostly p), and 5% on the half of the atoms that is furthest from the defect.", "bonds_and_near_distances_that_change_most_Å_from_+2_to_+1": ["C3–O1 1.576 → 2.092", "C7–Mg1 2.556 → 2.786", "C8–Mg1 2.556 → 2.786", "C3–Mg1 2.571 → 2.342", "C10–Mg1 2.557 → 2.361", "C9–Mg1 2.556 → 2.361"], "columns": "atom | place at x = 0, in Å from the defect's middle | move to x = 1, in Å | moments at x = 0 and 1, in μB", "nearest_atoms": ["Mg1 | -0.51 0.51 -0.51 | 0.22 0.11 0.22 | 0.14 0.16", "O1 | 0.51 -0.51 0.51 | -0.13 -0.30 -0.13 | 0.00 0.11", "C1 | 1.31 -1.30 -0.59 | -0.06 -0.08 0.01 | 0.00 0.01", "C2 | -0.59 -1.30 1.30 | 0.01 -0.08 -0.06 | 0.00 0.01", "C3 | 1.31 0.59 1.30 | 0.06 0.16 0.06 | 0.00 0.50", "C4 | -1.63 1.63 0.49 | -0.02 0.01 -0.01 | 0.33 0.37", "C5 | -1.63 -0.49 -1.63 | 0.09 0.08 0.09 | 0.33 0.30", "C6 | 0.49 1.63 -1.63 | -0.01 0.01 -0.02 | 0.33 0.37", "C7 | -2.38 -1.24 -0.58 | 0.02 0.01 0.01 | 0.03 0.03", "C8 | -0.58 -1.24 -2.38 | 0.01 0.01 0.02 | 0.03 0.03", "C9 | -0.58 2.38 1.24 | -0.01 0.02 0.01 | 0.03 0.04", "C10 | 1.24 2.38 -0.58 | 0.01 0.02 -0.01 | 0.03 0.04"]}, "curves_in_HSE06": {"columns": "x | Q in u½Å | the cell's energy in eV above its own minimum, of Mg_C–O_C(+2) | of Mg_C–O_C(+1). Brackets mark a point that the curve leaves out, as one charge's electrons are changing their state there or before it, and a dash one that wasn't obtained.", "points": ["-0.79 | -1.94 | 2.675 | (3.614)", "-0.64 | -1.57 | 1.459 | (2.549)", "-0.47 | -1.15 | 0.631 | (1.887)", "-0.35 | -0.86 | 0.311 | (1.668)", "0.00 | 0.00 | 0.000 | (1.465)", "0.25 | 0.61 | 0.081 | 1.102", "0.50 | 1.23 | 0.259 | 0.536", "0.75 | 1.84 | 0.494 | 0.137", "1.00 | 2.46 | 0.804 | 0.000", "1.25 | 3.08 | (1.010) | 0.147", "1.51 | 3.71 | – | 0.609", "1.77 | 4.34 | – | 1.406", "2.04 | 5.00 | – | 2.599"]}, "host_crystal": {"primitive_cell_Å": ["0.0000 1.7799 -1.7799", "-1.7799 -1.7799 0.0000", "0.0000 1.7799 1.7799"], "supercell_matrix": [[-3, 0, 3], [-3, 0, -3], [-3, -6, -3]], "nearest_image_Å": 10.7, "means_over_directions_in_r²SCAN": {"optical_permittivity": 5.78, "static_permittivity": 5.78}, "masses_of_one_band_and_valley_in_HSE06": {"electron": {"density_of_states": 0.48, "harmonic_mean": 0.37}, "hole": {"density_of_states": 0.61, "harmonic_mean": 0.33}}}, "notes_on_the_results": {"notes_with_values_in_HSE06_unless_they_name_another_method": ["In the search for starts Mg_C–O_C(+1) had another spin within 0.1 eV, so its spin is undecided.", "In r²SCAN the search's lowest Mg_C–O_C(+1) had a net spin of 1 μB, but that method's values here are at HSE06's spin.", "At the other charge's structure Mg_C–O_C(+1) has a lower electronic state than the one whose values are given: by 1.14 eV in HSE06 (net spin 1 μB), 1.03 eV in DD-r²SCAN (net spin 1 μB), 1.46 eV in HISS (net spin 1 μB) and 0.90 eV in r²SCAN (net spin 1 μB).", "In HSE06, DD-r²SCAN, HISS and r²SCAN the level stops moving along the line before it reaches the conduction band. An excited state, which an extended curve may follow, or other motions could still take it there, so this doesn't show that electrons are captured slowly.", "In HSE06, DD-r²SCAN, HISS and r²SCAN the carrier changes its orbital on the defect between the minima. The curves keep to one orbital, so barriers beyond that change are less sure.", "In r²SCAN the level lies outside the gap, so one of the two charges would give up its carrier to a band."]}, "run_times": ["HSE06 relaxation and search for lower electronic states in our DFT code, 3 runs (216 atoms): 36 to 40 s each on one H100.", "HSE06 in our DFT code: both charges' relaxations, the points of both curves, and the searches for lower electronic states (216 atoms): 443 s on one H100.", "HSE06 relaxation of the perfect supercell, and band edges in the primitive cell, in our DFT code (216 atoms): 13 s on one H100.", "HSE06 electron–phonon couplings with the band edges in our DFT code (216 atoms): 210 s on one H100.", "DD-r²SCAN in our DFT code: both charges' relaxations, the points of both curves, and the searches for lower electronic states (216 atoms): 562 s on one H100.", "DD-r²SCAN relaxation of the perfect supercell, and band edges in the primitive cell, in our DFT code (216 atoms): 15 s on one H100.", "HISS in our DFT code: both charges' relaxations, the points of both curves, and the searches for lower electronic states (216 atoms): 553 s on one H100.", "HISS relaxation of the perfect supercell, and band edges in the primitive cell, in our DFT code (216 atoms): 24 s on one H100.", "r²SCAN in our DFT code: both charges' relaxations, the points of both curves, and the searches for lower electronic states (216 atoms): 2,232 s on 32 vCPUs (AMD EPYC 9755).", "r²SCAN relaxation of the perfect supercell, and band edges in the primitive cell, in our DFT code (216 atoms): 38 s on 32 vCPUs (Intel Xeon)."]}